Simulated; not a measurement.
{"material": "amorphous Si₈₆C₁₄ at 2.431 g/cm³", "family": "covalent amorphous films", "design": {"base": "Si", "second": "C", "second_percent": 14, "third": null, "third_percent": 0, "fourth": null, "fourth_percent": 0, "packing": 102}, "nominal_atomic_percent": {"C": 14.0, "Si": 86.0}, "method": "One cell of this glass, which learned potentials quenched from the melt and DFT then relaxed. One cell's values scatter about the glass's. Springs hindered gas molecules from forming while it was hot, and where there is Si they also hinder any O from bonding to C or H. The density is an input. So fast a quench leaves far more dangling bonds than a real film has, and the composition may really crystallise or unmix. VASP then calculated the cells in r²SCAN+rVV10 at one k-point, without spin. A learned potential proposes how the ions follow a strain or a field, and directions in which it slides are pinned. That can leave one cell's modulus a fifth too high. The moduli are Voigt's averages, an upper bound. Neighbours are counted within 0.4 Å of the sum of their covalent radii but not across four-membered rings, and their means are over the atoms other than hydrogen. The mean bond length averages each kind of bond's median, and leaves out bonds to hydrogen. The formation energy is from the elements' crystals and molecules, with no correction. The electrons' responses are plain r²SCAN's. The spectrum is of independent electrons on a finer mesh, with the empty bands raised by HSE06's shift. The index is at 633 nm, from ε∞ in a finite field, with that spectrum's dispersion.", "check_against_measurements": {"summary": "Against measurements on deposited films, at their measured densities, this method's mean error, and its root-mean-square error in a change, were: Young's modulus 15% high and 31% (9 cases, and 4 with no value); index 31% high and 76% (10 cases, and 7 with no value); dielectric constant κ 4% low and 23% (13 cases, and 1 with no value). Over amorphous materials of all sorts, they were 1% high and 2% for 50 bond lengths, and 1% high and 13% for 53 coordination numbers. The index did no better than predicting no change. No formation energy or thermal conductivity was compared.", "properties": {"Young's modulus": {"bar": "missed, with an error in a change of 31%, against a bar of 22% and 143% for predicting no change", "least_change_taken_as_resolved": "37%"}, "dielectric constant κ": {"bar": "missed, with an error in a change of 23%, against a bar of 15% and 40% for predicting no change", "least_change_taken_as_resolved": "27%"}, "mean bond length": {"bar": "missed, with an error in a change of 2.7% among films, against a bar of 2% and 22% for predicting no change", "least_change_taken_as_resolved": "4%"}, "mean coordination number": {"bar": "missed, with an error in a change of 13% (15% among films), against a bar of 10% and 69% for predicting no change", "least_change_taken_as_resolved": "17%"}}, "failed": {"refractive index": "an error in a change of 76%, against a bar of 3.5% and 18% for predicting no change"}}, "atoms_in_the_cell": {"C": 14, "Si": 86}, "density_g_per_cm3": 2.431, "youngs_modulus_gpa": 131.647, "mean_coordination": 3.94, "mean_bond_length_angstrom": 2.241, "formation_energy_ev_per_atom": 0.261, "pressure_gpa": -2.005, "bulk_modulus_gpa": 81.593, "shear_modulus_gpa": 53.468, "failures": [], "structure_from_the_learned_potential": {"cubic_cell_side_angstrom": 12.084, "positions_angstrom": {"C": [[0.324, 0.208, 5.138], [9.618, 2.001, 5.08], [0.003, 9.247, 4.503], [11.324, 10.722, 7.439], [0.897, 5.634, 7.145], [11.211, 1.776, 7.655], [8.632, 9.74, 7.178], [0.478, 3.186, 5.219], [9.083, 8.126, 4.348], [10.198, 4.551, 6.781], [11.332, 6.011, 4.406], [10.907, 7.727, 6.752], [10.37, 8.279, 9.552], [9.559, 10.986, 4.601]], "Si": [[0.006, 8.904, 0.768], [0.711, 1.889, 10.717], [6.765, 12.063, 8.941], [5.679, 7.826, 7.561], [9.551, 2.77, 3.319], [2.557, 6.451, 4.614], [2.659, 5.21, 6.661], [7.316, 2.579, 2.575], [4.594, 1.229, 4.675], [7.814, 5.533, 10.29], [8.375, 11.629, 7.382], [0.892, 6.702, 1.156], [11.25, 1.984, 1.894], [2.708, 3.115, 1.987], [3.476, 10.072, 5.621], [12.079, 10.079, 2.794], [4.289, 0.054, 1.232], [2.805, 6.38, 11.814], [5.101, 8.565, 2.705], [8.931, 3.648, 5.743], [0.748, 5.749, 3.296], [4.661, 7.433, 10.963], [7.514, 10.367, 10.516], [11.815, 4.854, 5.855], [2.457, 4.646, 10.262], [8.322, 6.566, 5.025], [2.989, 0.981, 2.911], [7.712, 0.238, 0.073], [7.526, 8.895, 8.421], [11.328, 10.778, 5.472], [1.954, 8.779, 8.43], [7.502, 5.913, 0.486], [2.627, 2.743, 11.658], [1.954, 11.896, 6.204], [4.623, 6.485, 3.631], [8.895, 7.17, 9.125], [0.721, 2.477, 8.431], [6.447, 11.982, 4.229], [0.729, 3.444, 3.25], [6.375, 3.916, 0.933], [4.06, 4.765, 8.536], [10.738, 11.562, 10.707], [6.482, 0.417, 1.996], [1.73, 8.041, 10.558], [1.673, 8.567, 5.179], [11.28, 5.583, 12.064], [6.282, 2.082, 11.459], [0.438, 5.078, 8.886], [5.707, 3.189, 4.157], [3.967, 9.887, 0.994], [9.592, 6.348, 7.046], [10.882, 7.824, 4.889], [11.66, 6.999, 10.143], [5.796, 9.281, 11.716], [4.413, 11.875, 8.781], [8.977, 8.426, 2.454], [0.739, 0.231, 3.246], [9.762, 5.188, 3.639], [1.86, 9.944, 11.892], [8.401, 9.587, 5.289], [10.012, 9.375, 11.073], [10.969, 3.155, 11.769], [9.917, 0.184, 0.823], [2.015, 2.973, 6.429], [5.824, 9.779, 4.63], [6.581, 4.138, 6.083], [5.42, 3.013, 7.806], [6.07, 6.431, 5.559], [11.431, 1.757, 5.741], [9.063, 3.441, 10.079], [3.754, 1.341, 6.85], [0.949, 11.629, 10.451], [5.677, 6.216, 9.294], [8.591, 0.396, 5.206], [4.198, 1.027, 11.125], [4.633, 4.413, 2.467], [6.904, 8.056, 1.315], [9.84, 10.644, 2.674], [10.367, 9.164, 7.801], [10.556, 3.495, 8.278], [7.097, 2.266, 9.336], [4.034, 9.552, 7.837], [0.667, 7.47, 7.034], [0.984, 10.883, 8.141], [9.586, 6.237, 1.513], [10.443, 0.134, 8.302]]}}, "structure_relaxed_by_dft": {"cubic_cell_side_angstrom": 12.084, "positions_angstrom": {"C": [[0.303, 0.198, 5.122], [9.601, 2.009, 5.083], [0.003, 9.245, 4.506], [11.314, 10.728, 7.447], [0.898, 5.652, 7.151], [11.233, 1.781, 7.666], [8.634, 9.75, 7.182], [0.498, 3.199, 5.21], [9.073, 8.13, 4.347], [10.207, 4.553, 6.782], [11.308, 6.023, 4.384], [10.898, 7.73, 6.753], [10.378, 8.26, 9.562], [9.522, 10.989, 4.578]], "Si": [[0.032, 8.918, 0.748], [0.728, 1.89, 10.724], [6.704, 12.082, 8.886], [5.668, 7.812, 7.61], [9.519, 2.734, 3.289], [2.571, 6.429, 4.586], [2.671, 5.244, 6.658], [7.301, 2.535, 2.528], [4.556, 1.286, 4.662], [7.884, 5.472, 10.248], [8.382, 11.645, 7.397], [0.945, 6.715, 1.157], [11.282, 1.989, 1.933], [2.716, 3.139, 1.987], [3.438, 10.036, 5.657], [12.079, 10.055, 2.79], [4.289, 0.075, 1.224], [2.85, 6.458, 11.747], [5.096, 8.615, 2.715], [8.939, 3.68, 5.71], [0.74, 5.758, 3.283], [5.17, 7.038, 11.425], [7.424, 10.382, 10.435], [11.826, 4.866, 5.842], [2.473, 4.658, 10.273], [8.309, 6.588, 5.046], [2.974, 0.984, 2.893], [7.709, 0.201, 0.066], [7.536, 8.894, 8.427], [11.302, 10.774, 5.468], [1.945, 8.744, 8.465], [7.307, 5.945, 0.386], [2.647, 2.762, 11.669], [1.944, 11.866, 6.197], [4.628, 6.506, 3.593], [8.892, 7.165, 9.116], [0.76, 2.481, 8.434], [6.416, 12.026, 4.257], [0.728, 3.47, 3.22], [6.348, 3.873, 0.889], [4.073, 4.759, 8.541], [10.748, 11.487, 10.726], [6.48, 0.38, 2.002], [1.692, 8.094, 10.596], [1.667, 8.52, 5.176], [11.249, 5.613, 0.029], [6.3, 2.061, 11.409], [0.45, 5.076, 8.902], [5.714, 3.201, 4.103], [3.984, 9.902, 0.961], [9.596, 6.35, 7.044], [10.876, 7.832, 4.892], [11.669, 7.011, 10.19], [5.78, 9.284, 11.692], [4.363, 11.897, 8.768], [9.001, 8.456, 2.461], [0.72, 0.212, 3.215], [9.714, 5.177, 3.638], [1.875, 10.003, 11.898], [8.386, 9.585, 5.301], [9.928, 9.317, 11.13], [10.997, 3.172, 11.81], [9.908, 0.173, 0.816], [2.041, 3.019, 6.423], [5.818, 9.82, 4.652], [6.563, 4.15, 6.045], [5.426, 3.003, 7.773], [6.05, 6.446, 5.549], [11.44, 1.763, 5.734], [9.088, 3.391, 10.08], [3.676, 1.346, 6.818], [0.955, 11.63, 10.434], [5.734, 6.162, 9.318], [8.581, 0.404, 5.22], [4.2, 1.028, 11.114], [4.633, 4.433, 2.431], [6.936, 8.224, 1.351], [9.848, 10.662, 2.66], [10.369, 9.16, 7.818], [10.574, 3.493, 8.273], [7.11, 2.275, 9.29], [4.019, 9.525, 7.875], [0.661, 7.482, 7.031], [0.994, 10.849, 8.125], [9.458, 6.248, 1.496], [10.448, 0.136, 8.338]]}}, "run_times": ["melt and quenches on learned NEPs in LAMMPS, and an anneal on PET-MAD-S 1.6, 6 runs (100 atoms): 2,074 to 4,431 s each on 4 vCPUs (AMD EPYC, Intel Xeon).", "r²SCAN+rVV10 relaxation in VASP, 6 runs (100 atoms): 226 to 818 s each on 16 vCPUs (AMD EPYC, Intel Xeon).", "r²SCAN response to a field in VASP, with no result: 65 s on 16 vCPUs (AMD EPYC).", "r²SCAN+rVV10 elastic constants in VASP, 6 runs (100 atoms): 571 to 1,199 s each on 16 vCPUs (AMD EPYC, Intel Xeon).", "HSE06 levels in VASP, 4 runs (100 atoms): 91 to 153 s each on 16 vCPUs (AMD EPYC, Intel Xeon).", "r²SCAN optical spectrum in VASP, 4 runs (100 atoms): 408 to 530 s each on 16 vCPUs (AMD EPYC, Intel Xeon).", "r²SCAN response to a field in VASP, 3 runs (100 atoms): 971 to 2,398 s each on 16 vCPUs (AMD EPYC, Intel Xeon).", "r²SCAN+rVV10 force constants in VASP, 3 runs (100 atoms): 416 to 582 s each on 16 vCPUs (AMD EPYC, Intel Xeon)."]}